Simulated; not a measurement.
{"formula": "Sb8Se9S3", "space_group": "P-1", "property": "Seebeck coefficient against doping and temperature", "of": {"carriers": "electrons"}, "method": {"name": "Boltzmann equation at a constant relaxation time, on HSE06's bands without spin–orbit coupling, as our own script fitted them to its levels and r²SCAN's", "program": "The DFT code and BoltzTraP2 26.3.1", "known_error": "In our only tests with gaps over 1 eV in r²SCAN, on three oxides and TiCoSb, whose gaps reach 2.2 eV, it fell short of all 14 measured coefficients, typically by a third. Those tests were with spin–orbit coupling."}, "notes": ["BoltzTraP2 interpolated the bands from 390 k-points that symmetry leaves distinct, and misses further points near the edges by about 3 meV.", "Each mass is that of one parabolic band with as many electrons and the same conductivity or Seebeck coefficient.", "While one sign of carrier conducts, the coefficient depends on how the relaxation time changes with energy, and not on its length. The second set of values has scattering in proportion to the density of states, which in doped crystals missed measurements by more, nearly always falling short, and sometimes had the wrong sign.", "The highest power factor is sought among the dopings of 10¹⁷ to 10²¹ per cm³ that give the coefficient the carriers' own sign, and leave the Fermi level within 0.5 eV of the gap.", "Doping only moves the Fermi level in the static crystal's bands, which is crude at 10²¹ per cm³. Phonon drag and polarons are left out, and whether the crystal can be so doped or so heated isn't calculated.", "The remaining notes are on the crystal's structure and ground state.", "Without spin–orbit coupling, a narrow gap in r²SCAN+rVV10 of a compound of Sb, Te, Hg or Tl can be too wide as well as too narrow."], "caution": "Some of these results are doubtful; see the notes after them.", "values": {"net_doping_per_cm3": [1e+18, 1e+19, 1e+20, 1e+21], "seebeck_coefficient_microvolt_per_K": {"300 K": [-495, -299, -123, -21], "600 K": [-578, -380, -189, -43], "900 K": [-624, -426, -231, -66]}, "seebeck_coefficient_with_scattering_by_density_of_states_microvolt_per_K": {"300 K": [-450, -256, -88, 17], "600 K": [-532, -335, -147, 12], "900 K": [-575, -377, -182, -5]}, "seebeck_coefficient_by_axis_microvolt_per_K": {"best conducting": {"300 K": [-495, -299, -123, -13], "600 K": [-577, -380, -188, -28], "900 K": [-619, -421, -225, -46]}, "second": {"300 K": [-506, -310, -131, -45], "600 K": [-586, -388, -194, -83], "900 K": [-639, -442, -248, -109]}, "third": {"300 K": [-462, -267, -95, -57], "600 K": [-564, -368, -191, -116], "900 K": [-659, -462, -280, -154]}}, "conductivity_over_relaxation_time_1e18_per_ohm_m_s": {"300 K": [0.069, 0.69, 6.7, 42], "600 K": [0.064, 0.64, 6.2, 39], "900 K": [0.057, 0.56, 5.4, 35]}, "conductivity_over_relaxation_time_by_axis_1e18_per_ohm_m_s": {"best conducting": {"300 K": [0.17, 1.7, 16, 100], "600 K": [0.16, 1.6, 15, 90], "900 K": [0.14, 1.4, 13, 78]}, "second": {"300 K": [0.028, 0.28, 2.9, 20], "600 K": [0.028, 0.28, 2.8, 20], "900 K": [0.026, 0.26, 2.5, 20]}, "third": {"300 K": [0.01, 0.1, 0.76, 7.2], "600 K": [0.0077, 0.075, 0.67, 7.4], "900 K": [0.007, 0.07, 0.68, 7.7]}}, "undoped_seebeck_coefficient_microvolt_per_K": {"900 K": -546}, "undoped_seebeck_coefficient_with_scattering_by_density_of_states_microvolt_per_K": {"900 K": -774}, "undoped_seebeck_coefficient_by_axis_microvolt_per_K": {"best conducting": {"900 K": -719}, "second": {"900 K": -84}, "third": {"900 K": -103}}, "undoped_conductivity_over_relaxation_time_1e18_per_ohm_m_s": {"900 K": 0.0014}, "undoped_conductivity_over_relaxation_time_by_axis_1e18_per_ohm_m_s": {"best conducting": {"900 K": 0.0031}, "second": {"900 K": 0.00091}, "third": {"900 K": 0.00025}}, "undoped_carriers_of_each_sign_per_cm3": {"900 K": 2e+16}, "fermi_level_above_the_conduction_band_bottom_eV": {"300 K": [-0.09, -0.02, 0.07, 0.32], "600 K": [-0.23, -0.1, 0.04, 0.3], "900 K": [-0.39, -0.21, -0.01, 0.28]}, "conductivity_mass_in_electron_masses": {"300 K": [0.41, 0.41, 0.42, 0.67], "600 K": [0.44, 0.44, 0.45, 0.72], "900 K": [0.5, 0.5, 0.52, 0.8]}, "seebeck_mass_in_electron_masses": {"300 K": [1.0, 1.0, 1.0, 0.69], "600 K": [0.96, 0.96, 0.94, 0.72], "900 K": [0.91, 0.91, 0.9, 0.75]}, "highest_power_factor_over_relaxation_time_1e10_W_per_m_K2_s": {"300 K": 10, "600 K": 23, "900 K": 32}, "doping_at_that_power_factor_per_cm3": {"300 K": 8e+19, "600 K": 1e+20, "900 K": 2e+20}, "seebeck_coefficient_at_that_power_factor_microvolt_per_K": {"300 K": -138, "600 K": -162, "900 K": -172}, "gap_of_these_bands_eV": 1.48}, "structure": {"cell": {"a": 7.898, "b": 11.54, "c": 12.559, "alpha": 90.37, "beta": 108.2, "gamma": 90.02}, "sites": [["Sb", "2i", 0.0493, 0.0288, 0.3581], ["Sb", "2i", 0.1053, 0.171, 0.9699], ["Sb", "2i", 0.1381, 0.6721, 0.5292], ["Sb", "2i", 0.1985, 0.5413, 0.1464], ["Sb", "2i", 0.3139, 0.4683, 0.8601], ["Sb", "2i", 0.3562, 0.3255, 0.4668], ["Sb", "2i", 0.3852, 0.8298, 0.0282], ["Sb", "2i", 0.4452, 0.9642, 0.6465], ["Se", "2i", 0.0241, 0.306, 0.7915], ["Se", "2i", 0.0596, 0.4459, 0.3689], ["Se", "2i", 0.098, 0.6306, 0.9469], ["Se", "2i", 0.2277, 0.8086, 0.7103], ["Se", "2i", 0.2669, 0.1867, 0.2876], ["Se", "2i", 0.3109, 0.0521, 0.8715], ["Se", "2i", 0.3503, 0.8682, 0.4486], ["Se", "2i", 0.4382, 0.5566, 0.6272], ["Se", "2i", 0.4806, 0.6962, 0.2111], ["S", "2i", 0.1478, 0.1194, 0.5452], ["S", "2i", 0.1834, 0.9383, 0.1169], ["S", "2i", 0.3996, 0.382, 0.0477]], "relaxed_in": "r²SCAN+rVV10", "starting_structure": "an ordered model of a disordered alloy, made by putting other elements into a structure from the Materials Project or the Crystallography Open Database and relaxing it with the learned potential PET-OMat"}, "ground_state": {"method": "r²SCAN+rVV10", "program": "dft", "energy_above_hull_meV_per_atom": 3, "magnetic_order": "none"}, "notes_on_the_results": {"notes": ["The bands are r²SCAN's, corrected by a fit to HSE06's own levels at 33 k-points. Near the edges the fit misses a point that is left out of it by about 6 meV, on average.", "The bands have a gap of 1.48 eV, against a gap of 1.18 eV in r²SCAN.", "Within 0.3 eV of their bottom, the conduction bands have minima at the zone-boundary point k = (0, 0.5, 0) (one valley), at a point near k = (0, 0.39, 0.19) (2 valleys, 0.07 eV higher), at the zone-boundary point k = (0.5, 0, 0) (one valley, 0.23 eV higher), at a point near k = (−0.44, 0.03, 0.39) (2 valleys, 0.26 eV higher) and further off at other points. Here k is in the reciprocal axes of the conventional cell. Valleys with a barrier of under 15 meV between them count as one.", "These bands leave out spin–orbit coupling, which in so large a cell could need more than the 108 GiB of memory that we gave a run. It would change the coefficient wherever it splits or moves a band's edge. In the DFT code's r²SCAN, the bands have a gap of 1.11 eV with it, and a gap of 1.18 eV without.", "The undoped values hang on the gap, and the coefficient above all on the assumption that electrons and holes have the same relaxation time. At 900 K they hold only for a perfect crystal, since a real one's defects can outnumber so few carriers. At 300 and 600 K the gap is too wide for the sums to give them.", "The values without an axis are for grains of all orientations side by side. In so low a symmetry the axes are the conductivity's principal ones, which are found anew at each doping and temperature. It can conduct under 5% as well along the third as it does at best, so the coefficient there is of little use, and a few carriers of the other sign can set it."]}, "run_times": {"this_property": ["r²SCAN single point, 2 runs (40 atoms): 44 s (12 k-points) and 79 s (40 k-points) on 4 vCPUs.", "r²SCAN single point with band energies, 15 runs (40 atoms, 12 k-points): from 15 s (bands at 9 k-points) to 71 s (bands at 29 k-points) on 16 vCPUs, summing to 12 min.", "r²SCAN single point with band energies (40 atoms, 12 k-points, bands at 15 k-points): 45 s on 4 vCPUs (AMD EPYC 9R45).", "Gaussian-process model of a hybrid's correction to the bands, 3 runs: 4 to 6 s each on 4 vCPUs (AMD EPYC), summing to 15 s.", "HSE06 single point with band energies, 5 runs (40 atoms, 4 k-points, bands at 6 k-points, light settings): 54 to 73 s each on 32 vCPUs, summing to 5.2 min.", "BoltzTraP2, band interpolation and Boltzmann transport (40 atoms, 29 bands, 390 irreducible k-points): 5 s on 4 vCPUs (AMD EPYC).", "BoltzTraP2, band interpolation and search for valleys (40 atoms, 29 bands, 390 irreducible k-points): 2 s on 4 vCPUs (AMD EPYC).", "Together these used 6.1 vCPU-hours."]}}